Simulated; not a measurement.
{"title": "Later ligand exchange, on amorphous SiO₂ with 4.1 OH per nm²: first AlCl₃ monomer binds at O–H and loses Cl as HCl; and in this step the grafted group loses Cl as HCl to another O–H", "sort": "later ligand exchange", "process": "Steps of this sort occur in a precursor's half-cycle of atomic layer deposition. These molecules and this surface are one of many combinations that were calculated for comparison, and need not be a working process.", "equation": "O–H* + O–AlCl₂* → (O)₂AlCl* + HCl", "notation": "A star marks what is bound to the surface. The atoms before a grafted atom count the surface's hydrogens that its ligands have taken, and it may be bonded to more.", "surface": "amorphous SiO₂ with 4.1 OH per nm², carrying the product of O–H* + AlCl₃ → O–AlCl₂* + HCl. Its Al atom is bonded to one O and one OH of the face's own", "molecules": ["AlCl₃, aluminium trichloride", "HCl, hydrogen chloride"], "series": [{"series": "on several surfaces: first AlCl₃ monomer binds at X–H and loses Cl as HCl; and in this step the grafted group loses Cl as HCl to another X–H", "what_changes": "the surface", "here": "amorphous SiO₂ with 4.1 OH per nm²"}, {"series": "on amorphous SiO₂ with 4.1 OH per nm²: first MCl₃ binds at O–H and loses Cl as HCl; and in this step the grafted group loses Cl as HCl to another O–H", "what_changes": "the central atom M", "here": "Al"}, {"series": "on amorphous SiO₂ with 4.1 OH per nm²: first AlL₃ binds at O–H and loses L as HL; and in this step the grafted group loses L as HL to another O–H", "what_changes": "the ligand L", "here": "Cl"}, {"series": "on amorphous SiO₂ with 4.1 OH per nm²: AlCl₃ monomer loses one Cl after another, the first as it arrives from the gas", "what_changes": "the number of ligands already lost", "here": 1}], "method": {"slab": "The slab was cut from a glass that the learned potential PET-MAD-S 1.6 quenched from the melt, and that r²SCAN+rVV10 relaxed to zero stress. Its lower part is held, and the cut bonds there are capped with H or OH. That potential chose which silanols to condense, and annealed the top, and r²SCAN+rVV10 then chose among several forms. This is one patch of 1.5 nm² of one glass, whose sites differ from each other and from other patches'. It has strained small rings, and hollows about 5 Å deep. The first exchange was kept to silanols with another Si's within 3.2 Å, so that a second is in reach. For this record DFT relaxed all but the 34 held atoms of the slab's 103 (AlSi₂₉H₁₁O₆₀Cl₂), in a periodic cell of 12.05 by 12.04 Å at 91° (1.45 nm²) that is 25 Å high.", "dft": "Plane-wave PAW DFT in our DFT code, with a cutoff of 540 eV (around which the plane waves fade out), the Γ point alone, Gaussian smearing of 0.01 eV and a dipole correction. Each gas is one molecule in a box, at the same cutoff. Structures were converged on r²SCAN+rVV10's own forces, to 0.03 eV/Å unless a doubt says otherwise, by our optimiser, in which a learned potential only chooses the next point. Each energy is then a single point with a search for lower electronic states, magnetic ones included. The values in HSE06-D3(BJ), rev-vdW-DF2, RPBE and ωB97M-V are such single points on r²SCAN+rVV10's structures, and not those methods' own minima or saddles. RPBE has no dispersion term, so can put a state that dispersion binds, as it does a large adsorbed molecule, far too high.", "search": "Paths were searched with the potential PET-MAD (PET-MAD-S 1.6, learned from r²SCAN without spin), with D3(BJ) added. From 12 choices of reacting atoms it relaxed 246 poses with the bonds half made, tried to climb from 40 of them to saddles, and drove the bonds from 20 other starts, and found 35 paths, repeats included. The choices were of these sorts: at an OH bonded to one Al and one Si, with that group's own hydrogen; at an OH bonded to one Si, with that group's own hydrogen; at an OH bonded to one Al and one Si, with the proton of a neighbour, an OH bonded to one Si. A second learned potential made 158 further searches for saddles. 6 of the lowest paths were then tried in DFT. The record gives one that runs downhill from the gas if there is one, and otherwise the lowest, preferring those without side reactions. Each saddle has a negative curvature in DFT, and was followed down on both sides. A lower path, or another reaction altogether, may exist.", "clusters": "A value “on a cluster” is the slab's in ωB97M-V, plus the named method's less ωB97M-V's on H11AlCl2O5Si3, which is cut from each structure around the reacting atoms, with H on its 8 cut bonds. A gas is its own cluster. Those runs are our DFT code's, all-electron and scalar-relativistic, with the functionals in x2c-TZVPPall with added diffuse functions, and with no counterpoise correction. CCSD(T) is on restricted Hartree–Fock orbitals, with a frozen core and frozen natural orbitals, in x2c-TZVPPall, and MP2 adds the step to x2c-QZVPPall with diffuse functions, without extrapolating. Whatever the cluster leaves out, such as most of a molecule's binding by dispersion, stays the hybrid's. As a test of the cut, the change from r²SCAN+rVV10 to ωB97M-V in the barrier differs by 0.02 eV between cluster and slab, or 1% of that value.", "zero_point_terms": "They are harmonic, from the vibrations of 10 atoms at and around the reacting bonds, with all the others held. Each is for r²SCAN+rVV10's own states, and needn't suit a method whose value is between others. ", "warnings": "The optimiser's points go through the program's interface for dynamics, which can warn of a trajectory's energy whenever the search jumps to an unrelated structure. A real change of electronic state at a given structure shows against its single point, and is then listed as a doubt."}, "known_errors": ["This sort of step missed our check against measurements. Against 4 measured apparent activation energies, of silanes with silica's OH and of water with Al–CH₃, with zero-point terms added, r²SCAN+rVV10 was off by 0.27 eV on average (31% of their mean size), and too low in 2. On the same structures the error was 0.26 eV (30%) in HSE06-D3(BJ), 0.28 eV (33%) in rev-vdW-DF2, 0.48 eV (56%) in RPBE. Of 5 differences over 0.3 eV between those cases, r²SCAN+rVV10 had the right sign in 3, and was off by 0.45 eV (55%) on average. One reference was measured in supercritical CO₂, and one is our slope through two measured rates. No barrier of a metal precursor, or on a nitride, was checked. As a rough test of energies, one molecule's ligand exchanges in r²SCAN+rVV10 released this share of a whole cycle's measured heat, which includes the film's condensation: 72% for Al₂O₃.", "In 97 random steps of this kind, searched with one potential, a second search with twice the tries found a path more than 0.1 eV lower, or one with no barrier, in 16, where barriers averaged 0.9 eV. Three slower ones hadn't ended, and neither search can find a mechanism that wasn't among its routes.", "On our structures, mostly of non-metals, VASP's single points repeated 133 of r²SCAN+rVV10's barriers to 0.008 eV on average (1% of their mean size), and 159 reaction energies to 0.012 eV (1%). A finer k-mesh moved such values by under 0.01 eV on average (under 1%), and by 0.17 eV at most.", "Energies are electronic ones, extrapolated to no smearing, with no zero-point, thermal or entropy terms and no spin–orbit coupling. They hold for this slab and coverage, and the slab's size wasn't varied for this case."], "doubts": ["Some of these results are doubtful; see the notes after them."], "reacting_bonds": {"site_and_mechanism": "at an OH bonded to one Al and one Si, with the proton of a neighbour, an OH bonded to one Si", "bonds_to_form": ["H99–Cl103"], "bonds_to_break": ["O98–H99"], "pairs_that_the_search_drew_together": ["H97–O98"], "bonds_free_to_break_or_stay": ["Al101–Cl103", "O96–H97"]}, "outcome": "One saddle was found on the path. The path's largest rise is from the surface before the step to the products apart.", "values": [{"quantity": "barrier", "definition": "The energy of the saddle less that of the surface before the step.", "eV": {"r²SCAN+rVV10": 1.35, "CCSD(T) on a cluster": 1.33, "HSE06-D3(BJ)": 1.37, "rev-vdW-DF2": 1.26, "RPBE": 1.24, "ωB97M-V": 1.34}, "agreement": "The slab's 4 methods with dispersion span 0.11 eV, or 8% of r²SCAN+rVV10's value.", "zero_point_term_to_add_eV": {"r²SCAN+rVV10": -0.09}}, {"quantity": "reverse barrier, with further reactions", "definition": "The energy of the saddle less that of the path's end. It isn't that of the equation as written, since other bonds have changed too (in the path's end, O92–H99 formed, and H99–Cl103 parted).", "eV": {"r²SCAN+rVV10": 0.39, "CCSD(T) on a cluster": 0.27, "HSE06-D3(BJ)": 0.38, "rev-vdW-DF2": 0.35, "RPBE": 0.31, "ωB97M-V": 0.3}, "agreement": "The slab's 4 methods with dispersion span 0.09 eV, or 23% of r²SCAN+rVV10's value.", "zero_point_term_to_add_eV": {"r²SCAN+rVV10": -0.04}}, {"quantity": "largest rise", "definition": "Each method's own largest rise from one state to a later one, between the reactants and the products, among the states that it calculated. In r²SCAN+rVV10 it's from the surface before the step to the products apart.", "eV": {"r²SCAN+rVV10": 1.88, "CCSD(T) on a cluster": 1.78, "HSE06-D3(BJ)": 1.88, "rev-vdW-DF2": 1.7, "RPBE": 1.41, "ωB97M-V": 1.8}, "agreement": "The slab's 4 methods with dispersion span 0.18 eV, or 10% of r²SCAN+rVV10's value.", "zero_point_term_to_add_eV": {"r²SCAN+rVV10": -0.15}}, {"quantity": "reaction energy", "definition": "The energy of the products apart less that of the surface before the step. It's negative where the step releases energy. The surface after was relaxed from this path's end, and may not be in its lowest form.", "eV": {"r²SCAN+rVV10": 1.88, "CCSD(T) on a cluster": 1.78, "HSE06-D3(BJ)": 1.88, "rev-vdW-DF2": 1.7, "RPBE": 1.41, "ωB97M-V": 1.8}, "agreement": "The slab's 4 methods with dispersion agree on the sign, and span 0.18 eV, or 10% of r²SCAN+rVV10's value. RPBE, without dispersion, has the same sign as r²SCAN+rVV10.", "zero_point_term_to_add_eV": {"r²SCAN+rVV10": -0.15}}, {"quantity": "reaction energy to the lowest product found", "definition": "The same equation's energy, to the lowest product of a separate search over sites and conformers, which a learned potential proposed and DFT relaxed. No path to that product was calculated. This case's series take this value. Its route or site, before it relaxed: at an OH bonded to one Al and one Si, with the proton of a neighbour, an OH bonded to one Si. In it O94 is bonded to H97 and Si72; O96 is bonded to Si72 and Al101; H97 is bonded to O94; Al101 is bonded to O100, O96, O92 and Cl103.", "eV": {"r²SCAN+rVV10": 1.45, "HSE06-D3(BJ)": 1.52, "rev-vdW-DF2": 1.37, "RPBE": 1.29, "ωB97M-V": 1.35}, "agreement": "The slab's 4 methods with dispersion agree on the sign, and span 0.17 eV, or 12% of r²SCAN+rVV10's value. RPBE, without dispersion, has the same sign as r²SCAN+rVV10."}, {"quantity": "reaction energy before anything leaves, with further reactions", "definition": "The energy of the path's end less that of the surface before the step. It isn't that of the equation as written, since other bonds have changed too (in the path's end, O92–H99 formed, and H99–Cl103 parted).", "eV": {"r²SCAN+rVV10": 0.95, "CCSD(T) on a cluster": 1.06, "HSE06-D3(BJ)": 0.99, "rev-vdW-DF2": 0.91, "RPBE": 0.93, "ωB97M-V": 1.04}, "agreement": "The slab's 4 methods with dispersion agree on the sign, and span 0.13 eV, or 14% of r²SCAN+rVV10's value. RPBE, without dispersion, has the same sign as r²SCAN+rVV10.", "zero_point_term_to_add_eV": {"r²SCAN+rVV10": -0.05}}, {"quantity": "desorption energy of what leaves, with further reactions", "definition": "The energy of the products apart less that of the path's end. It includes the surface's relaxation afterwards, and no barrier to it was searched for. It isn't that of the equation as written, since other bonds have changed too (in the path's end, O92–H99 formed, and H99–Cl103 parted).", "eV": {"r²SCAN+rVV10": 0.93, "CCSD(T) on a cluster": 0.72, "HSE06-D3(BJ)": 0.89, "rev-vdW-DF2": 0.8, "RPBE": 0.48, "ωB97M-V": 0.76}, "agreement": "The slab's 4 methods with dispersion agree on the sign, and span 0.17 eV, or 18% of r²SCAN+rVV10's value. RPBE, without dispersion, has the same sign as r²SCAN+rVV10.", "zero_point_term_to_add_eV": {"r²SCAN+rVV10": -0.1}}], "rate_constants": {"about": "log₁₀ of rates in s⁻¹ over one saddle at one site, by harmonic transition-state theory. Each takes its method's energies, and r²SCAN+rVV10's quantum vibrations of the atoms that the zero-point terms cover, with those under 50 cm⁻¹ raised to that. The spread is that of the methods with dispersion. It isn't the whole error, since tunnelling, other paths, anharmonic motion and the other atoms' entropy are left out. None is given where a barrier is too low for the theory, or from a molecule that the method binds by under 3kT. They haven't been checked against measurements, and aren't rates of growth or etching.", "tables": [{"of": "From the surface before the step over the saddle. The products lie above this saddle, so the whole step can be far slower.", "rates": [{"celsius": 100, "log10_per_second": {"r²SCAN+rVV10": -3.9, "CCSD(T) on a cluster": -3.6, "HSE06-D3(BJ)": -4.2, "rev-vdW-DF2": -2.8, "RPBE": -2.5, "ωB97M-V": -3.8}, "spread_in_decades": 1.4}, {"celsius": 200, "log10_per_second": {"r²SCAN+rVV10": -0.3, "CCSD(T) on a cluster": 0.0, "HSE06-D3(BJ)": -0.5, "rev-vdW-DF2": 0.7, "RPBE": 0.8, "ωB97M-V": -0.2}, "spread_in_decades": 1.2}, {"celsius": 300, "log10_per_second": {"r²SCAN+rVV10": 2.1, "CCSD(T) on a cluster": 2.3, "HSE06-D3(BJ)": 1.9, "rev-vdW-DF2": 2.9, "RPBE": 3.0, "ωB97M-V": 2.2}, "spread_in_decades": 1.0}, {"celsius": 400, "log10_per_second": {"r²SCAN+rVV10": 3.8, "CCSD(T) on a cluster": 4.0, "HSE06-D3(BJ)": 3.6, "rev-vdW-DF2": 4.5, "RPBE": 4.6, "ωB97M-V": 3.9}, "spread_in_decades": 0.9}]}]}, "states": {"about": "All of these are r²SCAN+rVV10's, unless a key names another method. An atom's number is its place in the cell, and a bonded neighbour is any atom within about 1.3 times the sum of the covalent radii, which at a saddle can be a mere contact. Energies count from the surface before the step, with any arriving gas far away. An imaginary wavenumber is from DFT's curvature along a direction that the optimiser's model gave, so its size is a lower limit. Stiff vibrations are the harmonic ones above 1300 cm⁻¹, of the atoms around the reacting bonds alone. A slab's gap and edges are those of the whole thin slab at its k-points, surface states and underside included, so they aren't the material's own. Where a molecule has no bound empty level, its LUMO is a state of its box. The dipole is the whole cell's, and is positive where its positive end is on top.", "in_order": [{"state": "the surface before the step", "is": "a minimum", "energy_eV": 0.0, "lengths_Å": {"H99–Cl103": 2.34, "O98–H99": 0.97, "H97–O98": 1.58, "Al101–Cl103": 2.14, "O96–H97": 1.01}, "stiff_vibrations_per_cm": [2914, 3670], "bonded_neighbours_Å": {"O96": "H97 1.01, Si72 1.68, Al101 1.89", "H97": "O96 1.01", "O98": "H99 0.97, Si74 1.64", "H99": "O98 0.97", "Al101": "O100 1.72, O96 1.89, Cl102 2.09, Cl103 2.14", "Cl103": "Al101 2.14"}, "bader_charges_e": {"O96": -1.57, "H97": 0.68, "O98": -1.44, "H99": 0.63, "Al101": 2.53, "Cl103": -0.81}, "gap_eV": {"r²SCAN+rVV10": 5.76, "HSE06-D3(BJ)": 6.64}, "band_edges_from_the_vacuum_eV": {"r²SCAN+rVV10": {"highest_filled": -8.18, "lowest_empty": -2.42}, "HSE06-D3(BJ)": {"highest_filled": -8.85, "lowest_empty": -2.22}}, "dipole_e_Å": -0.93}, {"state": "the path's start", "is": "a minimum", "energy_eV": 0.0, "lengths_Å": {"H99–Cl103": 2.33, "O98–H99": 0.97, "H97–O98": 1.57, "Al101–Cl103": 2.14, "O96–H97": 1.01}}, {"state": "the saddle", "is": "a saddle", "energy_eV": 1.35, "lengths_Å": {"H99–Cl103": 1.3, "O98–H99": 2.29, "H97–O98": 0.99, "Al101–Cl103": 2.36, "O96–H97": 1.68}, "angles_deg": {"O98–H99–Cl103": 116, "Al101–Cl103–H99": 101}, "imaginary_wavenumber_per_cm": 444, "stiff_vibrations_per_cm": [2745, 3322], "bonded_neighbours_Å": {"O96": "Si72 1.63, Al101 1.75", "H97": "O98 0.99", "O98": "H97 0.99, Si74 1.60", "H99": "Cl103 1.30", "Al101": "O100 1.72, O96 1.75, Cl102 2.09, Cl103 2.36", "Cl103": "H99 1.30, Al101 2.36"}, "bader_charges_e": {"O96": -1.67, "H97": 0.66, "O98": -1.5, "H99": 0.4, "Al101": 2.54, "Cl103": -0.39}, "gap_eV": {"r²SCAN+rVV10": 5.99, "HSE06-D3(BJ)": 6.94}, "dipole_e_Å": -0.59}, {"state": "the path's end", "is": "a minimum", "energy_eV": 0.95, "lengths_Å": {"H99–Cl103": 1.68, "O98–H99": 3.8, "H97–O98": 0.98, "Al101–Cl103": 2.22, "O96–H97": 1.68}, "stiff_vibrations_per_cm": [1661, 3350], "bonded_neighbours_Å": {"O96": "Si72 1.61, Al101 1.77", "H97": "O98 0.98", "O98": "H97 0.98, Si74 1.58", "H99": "O92 1.10, Cl103 1.68", "Al101": "O100 1.73, O96 1.77, Cl102 2.10, Cl103 2.22", "Cl103": "H99 1.68, Al101 2.22"}, "bader_charges_e": {"O96": -1.67, "H97": 0.66, "O98": -1.49, "H99": 0.61, "Al101": 2.54, "Cl103": -0.73}, "gap_eV": {"r²SCAN+rVV10": 5.08, "HSE06-D3(BJ)": 5.92}, "dipole_e_Å": -1.18, "other_bonds_since_the_reactants": "O92–H99 formed"}, {"state": "the surface after the step", "is": "a minimum", "lengths_Å": {"H97–O98": 0.99, "O96–H97": 1.78}, "stiff_vibrations_per_cm": [3399], "bonded_neighbours_Å": {"O96": "Si72 1.61, Al101 1.73", "H97": "O98 0.99", "O98": "H97 0.99, Si74 1.65, Al101 2.23", "Al101": "O96 1.73, O100 1.73, O98 2.23, Cl102 2.07"}, "bader_charges_e": {"O96": -1.67, "H97": 0.65, "O98": -1.51, "Al101": 2.55}, "gap_eV": {"r²SCAN+rVV10": 5.85, "HSE06-D3(BJ)": 6.79}, "band_edges_from_the_vacuum_eV": {"r²SCAN+rVV10": {"highest_filled": -8.29, "lowest_empty": -2.44}, "HSE06-D3(BJ)": {"highest_filled": -9.02, "lowest_empty": -2.23}}, "dipole_e_Å": -0.82, "other_bonds_since_the_reactants": "O98–Al101 formed"}, {"state": "the leaving gas", "is": "a molecule of HCl", "lengths_Å": {"H99–Cl103": 1.28}, "stiff_vibrations_per_cm": [2970], "bonded_neighbours_Å": {"H99": "Cl103 1.28", "Cl103": "H99 1.28"}, "bader_charges_e": {"H99": 0.29, "Cl103": -0.29}, "homo_lumo_gap_eV": {"r²SCAN+rVV10": 7.77, "HSE06-D3(BJ)": 8.29}}]}, "structures": {"about": "Positions in Å of the reacting groups and the atoms that hold them, with the vacuum along +z. The slab is periodic in its plane, so two bonded atoms may be printed a cell apart. The minima and saddles are r²SCAN+rVV10's.", "the path's start": "Si72 8.26 6.51 14.71; Si74 7.40 1.86 14.80; O92 11.28 0.76 15.78; O96 8.46 5.15 15.68; H97 7.83 4.37 15.71; O98 7.26 2.93 16.02; H99 7.72 2.69 16.85; O100 11.20 5.38 15.89; Al101 9.87 5.05 16.93; Cl102 9.45 6.48 18.40; Cl103 9.87 3.04 17.68", "the saddle": "Si72 8.24 6.51 14.75; Si74 7.40 1.86 14.81; O92 10.99 0.89 15.89; O96 8.39 5.25 15.76; H97 7.62 3.77 15.93; O98 7.51 2.81 16.10; H99 9.58 2.38 16.97; O100 11.16 5.48 15.96; Al101 9.72 5.28 16.89; Cl102 9.50 6.39 18.65; Cl103 9.98 3.18 17.92", "the path's end": "Si72 8.27 6.37 14.75; Si74 7.28 1.93 14.86; O92 11.06 0.96 15.84; O96 8.49 5.04 15.64; H97 7.45 3.78 16.01; O98 7.10 2.87 16.12; H99 10.71 1.76 16.51; O100 11.22 5.34 15.84; Al101 9.83 4.94 16.79; Cl102 9.50 6.14 18.49; Cl103 10.10 2.89 17.60"}, "notes_on_the_results": {"doubts": ["By the path's end, O92–H99 formed, and H99–Cl103 parted too. The equation doesn't show that, and the energies include it."]}, "run_times": ["search for the lowest product with the learned potential PET-MAD and D3(BJ), 2 runs (103 to 105 atoms): 390 to 468 s each on 16 vCPUs (Intel Xeon).", "first guesses at the step's saddles with the learned potential PET-MAD and D3(BJ), 2 runs (103 to 105 atoms): 283 to 752 s each on 16 vCPUs (AMD EPYC, Intel Xeon).", "relaxations with a learned potential, and not DFT, 2 runs (101 to 103 atoms): 12 to 55 s each on one shared H100.", "checks of the proposed structures with the learned potential PET-MAD and D3(BJ), 3 runs (103 to 105 atoms): 47 to 143 s each on 8 vCPUs (AMD EPYC).", "r²SCAN+rVV10 relaxation in our DFT code, with the learned potential PET-MAD choosing the steps, 11 runs (101 to 103 atoms): 51 to 137 s each on 16 vCPUs (AMD EPYC).", "r²SCAN+rVV10 single point in our DFT code, with a search for lower electronic states, 16 runs (101 to 103 atoms): 40 to 338 s each on 16 vCPUs (AMD EPYC).", "r²SCAN+rVV10 relaxation of a molecule in our DFT code, with the learned potential PET-MAD choosing the steps, 2 runs (2 to 4 atoms): 16 to 28 s each on 8 vCPUs (AMD EPYC).", "r²SCAN+rVV10 single point of a molecule in our DFT code, with a search for lower electronic states, 2 runs (2 to 4 atoms): 17 to 24 s each on 8 vCPUs (AMD EPYC).", "search for the step's paths with the learned potential PET-MAD and D3(BJ) (103 atoms): 4,525 s on 16 vCPUs (AMD EPYC).", "searches for saddles and their ends with a learned potential, and not DFT, 3 runs (103 atoms): 16 to 88 s each on one shared H100.", "turning groups about their bonds, with no energies: 3 s on 4 vCPUs (AMD EPYC).", "r²SCAN+rVV10 search for saddles and their ends in our DFT code, with the learned potential PET-MAD choosing the steps (103 atoms): 692 s on 16 vCPUs (AMD EPYC).", "rev-vdW-DF2 single point in our DFT code, with a search for lower electronic states, 2 runs (101 to 103 atoms): 53 to 67 s each on 16 vCPUs (AMD EPYC).", "RPBE single point in our DFT code, with a search for lower electronic states, 2 runs (101 to 103 atoms): 36 to 39 s each on 16 vCPUs (AMD EPYC).", "HSE06-D3(BJ) single point in our DFT code, with a search for lower electronic states, 2 runs (101 to 103 atoms): 17 to 18 s each on one H200.", "ωB97M-V single point in our DFT code, with a search for lower electronic states, 2 runs (101 to 103 atoms): 24 to 30 s each on one H200.", "rev-vdW-DF2 single point of a molecule in our DFT code, with a search for lower electronic states (2 atoms): 24 s on 8 vCPUs (AMD EPYC).", "RPBE single point of a molecule in our DFT code, with a search for lower electronic states (2 atoms): 9 s on 8 vCPUs (Intel Xeon).", "HSE06-D3(BJ) single point of a molecule in our DFT code, with a search for lower electronic states (2 atoms): 20 s on 8 vCPUs (AMD EPYC).", "ωB97M-V single point of a molecule in our DFT code, with a search for lower electronic states (2 atoms): 58 s on 8 vCPUs (Intel Xeon).", "rev-vdW-DF2 single points on 3 structures in our DFT code, with a search for lower electronic states (103 atoms): 127 s on 16 vCPUs (AMD EPYC).", "RPBE single points on 3 structures in our DFT code, with a search for lower electronic states (103 atoms): 83 s on 16 vCPUs (AMD EPYC).", "HSE06-D3(BJ) single points on 3 structures in our DFT code, with a search for lower electronic states (103 atoms): 53 s on one H200.", "ωB97M-V single points on 3 structures in our DFT code, with a search for lower electronic states (103 atoms): 82 s on one H200.", "r²SCAN+rVV10 force constants by finite differences in our DFT code, 4 runs (101 to 103 atoms): 566 to 630 s each on 16 vCPUs (AMD EPYC, Intel Xeon).", "r²SCAN+rVV10 force constants by finite differences in our DFT code (2 atoms): 48 s on 8 vCPUs (AMD EPYC).", "single points of a molecule or a capped cluster in HSE06-D3(BJ), ωB97M-V, r²SCAN+rVV10, in a triple-zeta basis, in our DFT code, 5 runs (2 to 22 atoms): 6 to 42 s each on 8 vCPUs (AMD EPYC).", "CCSD(T) of a molecule or a capped cluster in a triple-zeta basis, with MP2 in a quadruple-zeta one, in our DFT code, 4 runs (20 to 22 atoms): 64 to 89 s each on 32 vCPUs (Intel Xeon).", "CCSD(T) of a molecule or a capped cluster in a triple-zeta basis, with MP2 in a quadruple-zeta one, in our DFT code (2 atoms): 7 s on 8 vCPUs (Intel Xeon)."]}